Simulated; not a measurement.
{"formula": "SrAuZn2Sn", "space_group": "I4mm", "property": "relaxed structure and formation energy", "method": {"name": "r²SCAN", "program": "dft", "known_error": "On alloys and other crystals with few anions or none in our tests, it missed measured formation enthalpies by 0.05 eV per atom and volumes by 1.5% on average. Its competing phases and elements may have used any of our builds. Put on one zero, their energies agreed within 0.13 meV per atom in nine of ten, but about one magnetic run in fifty ended in another state."}, "notes": ["A learned potential took the relaxation's first steps, and DFT finished it. No distortion of lower symmetry was looked for, except any that an order of spins or orbitals brings, so the crystal may be unstable against one.", "The values with spin–orbit coupling rest on a further run, with no atom moved. All the others leave it out.", "The hull is built from a list of measured and predicted phases of these elements, in the same method. Most of those were relaxed by a learned potential and then loosely by DFT, which in a few left the potential's cell as it was.", "In our tests the cohesive energies of 22 transition metals missed by 0.4 eV per atom on average, and a compound carries its elements' errors in proportion.", "The states at the Fermi level are averaged over about 0.1 eV.", "The formation energy is relative to fcc Sr (ferromagnetic in r²SCAN, unlike the real metal; the moments lower that metal by about 8 meV per Sr atom), fcc Au, hcp Zn and grey Sn.", "Our list of phases has no other structure of this formula, so none was compared.", "r²SCAN puts grey tin, the reference for Sn, about 0.1 eV per atom too far below white tin, the metal (against the real difference in Mehl et al., arXiv:2010.07168). So a metal's formation energy can be about 0.1 eV too high for each Sn atom, as our fit to measured intermetallics also finds, with a wide scatter. That changes its energy above the hull only where elemental Sn is a competing phase."], "values": {"formation_energy_eV_per_atom": -0.493, "energy_above_hull_meV_per_atom": 31, "cohesive_energy_eV_per_atom": 2.78, "band_gap_eV": 0.0, "states_at_fermi_level_per_eV_per_atom": 0.31, "unenhanced_sommerfeld_coefficient_mJ_per_K2_per_mol_of_atoms": 0.74, "density_g_per_cm3": 7.83, "volume_Å3_per_atom": 22.67, "magnetic_order": "none", "formation_energy_with_spin_orbit_eV_per_atom": -0.501, "band_gap_with_spin_orbit_eV": 0.0, "states_at_fermi_level_with_spin_orbit_per_eV_per_atom": 0.32, "dimensions_of_bonding": 3, "is_polar": true, "nearest_neighbours_Å": {"Au–Zn": 2.61, "Zn–Sn": 2.72, "Sr–Au": 3.46}, "neighbours": {"Sr": "4 Au at 3.46 Å, 4 Sn at 3.47 Å and 8 Zn (4 at 3.51 and 4 at 3.68 Å)", "Au": "4 Zn at 2.61 Å, 1 Sn at 2.74 Å and 4 Sr at 3.46 Å", "Zn": "2 Au at 2.61 Å, 2 Sn at 2.72 Å, 4 Zn at 3.18 Å and 4 Sr (2 at 3.51 and 2 at 3.68 Å) [distorted cuboctahedron]", "Sn": "4 Zn at 2.72 Å, 1 Au at 2.74 Å and 4 Sr at 3.47 Å"}, "lowest_mixture_of_other_formulas": [{"formula": "SrAuSn", "space_group": "Pnma", "share_of_atoms": 0.498, "formation_energy_eV_per_atom": -0.815, "structure_is_from": "the Materials Project"}, {"formula": "Sr4Zn51", "space_group": "R-3", "share_of_atoms": 0.349, "formation_energy_eV_per_atom": -0.219, "structure_is_from": "the Materials Project"}, {"formula": "SrAu4Zn9", "space_group": "I4/mcm", "share_of_atoms": 0.118, "formation_energy_eV_per_atom": -0.346, "structure_is_by_analogy": true}, {"formula": "Sn", "share_of_atoms": 0.034}], "energy_above_that_mixture_meV_per_atom": 31}, "structure": {"cell": {"a": 4.497, "c": 11.21}, "sites": [["Sr", "2a", 0, 0, 0], ["Au", "2a", 0, 0, 0.3787], ["Zn", "4b", 0, 0.5, 0.2598], ["Sn", "2a", 0, 0, 0.6233]], "relaxed_in": "r²SCAN", "before_relaxation": {"source": "a calculated one from the Open Quantum Materials Database", "space_group": "I4mm", "cell": {"a": 4.464, "c": 11.576}, "sites": [["Sr", "2a", 0, 0, 0], ["Au", "2a", 0, 0, 0.3828], ["Zn", "4b", 0, 0.5, 0.259], ["Sn", "2a", 0, 0, 0.622]]}}, "notes_on_the_results": {"notes": ["No lower state came from starting with parallel spins."]}, "run_times": {"relaxation_and_ground_state": ["The learned potential PET-MAD, first guess at the structure, which DFT may not use (5 atoms): 10 s on 4 vCPUs (Intel Xeon).", "r²SCAN single point, 5 runs (5 atoms): from 7 s (75 k-points, spin-polarised) to 12 s (864 k-points) on 4 vCPUs (AMD EPYC), summing to 45 s.", "r²SCAN relaxation (5 atoms, 400 k-points, 5 steps): 16 s on 4 vCPUs (AMD EPYC).", "r²SCAN relaxation (5 atoms, 864 k-points, 4 steps): 12 s on 16 vCPUs (AMD EPYC).", "r²SCAN single point with band energies (5 atoms, 400 k-points, bands at 184 k-points): 20 s on 4 vCPUs (AMD EPYC).", "r²SCAN single point with density of states (5 atoms, 243 k-points, 1,944-point k-mesh for the density of states): 19 s on 4 vCPUs (AMD EPYC).", "r²SCAN+SOC single point with density of states (5 atoms, 243 k-points, 1,944-point k-mesh for the density of states): 17 s on 16 vCPUs (AMD EPYC).", "Together these used 15 vCPU-minutes."]}}